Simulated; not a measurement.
{"formula": "EuPb", "space_group": "P4/mmm", "property": "Bader charges", "method": {"name": "r²SCAN, with Bader's analysis of the density", "program": "our DFT code", "known_error": "In our tests on over 100 crystals, our DFT code's and VASP's mean charges of an element differed by 0.01 e in the median, and by about 0.3 e at most, in perchlorates, where our DFT code's match a calculation with all the electrons."}, "notes": ["A Bader charge is not an oxidation state: in a salt it's usually smaller, and in an alloy it also counts how the atoms share the space.", "Our own script averages the atoms' charges, and gives any maximum of the density on a bond between two like atoms of a non-metal or metalloid to those atoms.", "Electrons between the atoms, as in an electride, count as an atom's unless the density has a maximum there.", "The values leave out spin–orbit coupling.", "The remaining notes are on the crystal's structure and ground state.", "r²SCAN puts Eu's filled 4f levels too high, which narrows the gap of a compound of divalent Eu or closes it, and its volume can be 5% too small.", "r²SCAN can choose the wrong magnetic order in a metal."], "values": {"mean_charges_e": {"Eu": 1.17, "Pb": -1.17}, "mean_basin_volumes_Å3": {"Eu": 22.8, "Pb": 39.7}}, "structure": {"cell": {"a": 3.668, "c": 4.643}, "sites": [["Eu", "1a", 0, 0, 0], ["Pb", "1d", 0.5, 0.5, 0.5]], "relaxed_in": "r²SCAN", "starting_structure": "a measured one from the Crystallography Open Database"}, "ground_state": {"method": "r²SCAN", "program": "our DFT code", "energy_above_hull_meV_per_atom": 0, "magnetic_order": "antiferromagnetic"}, "notes_on_the_results": {"notes": ["The remaining notes are on the crystal's structure and ground state.", "Spin–orbit coupling takes the ground state's density of states at the Fermi level from 0.42 to 0.52 per eV per atom."]}, "run_times": {"this_property": ["Our DFT code, r²SCAN single point with Bader charges (4 atoms, 1,620 k-points, spin-polarised): 31 s on 4 vCPUs (AMD EPYC)."]}}